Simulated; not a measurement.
{"what": "Modifying a surface, as before an etch: added N, on bare Al(111)", "coverage": "12 N atoms in the cell, which is 14.5 per nm², or 1 for each (1×1) cell of the unreconstructed face", "series": "The coverage changes, through 1, 3, 4, 6, 9 and 12 in the cell.", "method": "Plane-wave PAW DFT in our DFT code, with a smooth cutoff centred on 570 eV, a shifted 4×4 mesh, a dipole correction, and Gaussian smearing of 0.2 eV, extrapolated to zero. Slabs and gases were relaxed in r²SCAN+rVV10. RPBE and rev-vdW-DF2 are single points on the r²SCAN+rVV10 structures and lattice, and of those only rev-vdW-DF2 has dispersion. The cell keeps the untreated lattice, so a modified layer can be strained. Energies have no zero-point, thermal or spin–orbit terms, and none is a barrier. Each slab's energy had a search for lower electronic states, spin-polarised ones included. Each gas is the lowest of a few shapes, in each functional's own lowest spin, which needn't be the measured ground state.", "starting_surface": "Al₆₀, over 82.7 Å². The slab was cut from the bulk crystal, with 5 atomic layers. The lowest 2 are held at the bulk's places.", "search": "Basin hopping with short anneals, on the learned potentials PET-MAD-XS and PET-MAD-S (1.6), which have no spin, tried 16,764 structures, with the added atoms on the surface, in its bonds and beneath it. From the lowest, 200 more were tried on another learned potential. The lowest structures with other added elements were also tried here, first on a learned potential. The surface's own atoms could move, but none was added or lost. A structure didn't count if a molecule had come off, if two like added atoms had bonded, if one lay among the held atoms, or if it stood over 6 Å above the starting top. DFT calculated 20 of them and relaxed 2, with PET-MAD-S choosing the optimiser's steps. DFT ranked them without spin, apart from the few that had a search for lower states. The lowest in this cell needn't be the real surface's form, nor one that it can reach.", "known_errors": "This kind's check against measurements passed for structures, and missed for energies and levels. In r²SCAN+rVV10, 25 bond lengths of adatoms on metals, Si and Ge were off by a mean 1.3% (0.03 Å), and the commonest site was right in all 30 layers, though for I on Ni(100) the lowest structure was a rebuilt one, and not the measured overlayer. It overbound H, O, Cl and I on metals by a mean 12% of the bond to the free atom (0.41 eV in 14 cases, against a mark of 8%), and by 28% in the four with a halogen. On those 14, rev-vdW-DF2 erred by 12% and RPBE by 5%. They take the lowest calculated coverage, which can be below the measured one. In r²SCAN+rVV10, eight changes of a work function, ionisation energy or electron affinity were off by a mean 38% (0.51 eV, against a mark of 25%), and 11 of 12 measured signs were right. The largest error was 87% (2.6 eV), for O on diamond, where the search found a rebuilt layer that the real surface needn't have. Against nine measured enthalpies of reactions among main-group gases, the bare electronic energies were off by a mean 2% (0.16 eV) in r²SCAN+rVV10, 8% in RPBE, 5% in rev-vdW-DF2 and 2% in HSE06. Against four of tungsten's fluorides, which also lack spin–orbit coupling, r²SCAN+rVV10 overbound by a mean 7% (0.9 eV). Removal energies haven't been checked against measurements, and aren't etch rates. They can jump by several eV between coverages, with how well the hole heals. Of about 1,600 whose remaining atoms another calculation also reached, a fifth were over 10% lower with the rest in its lowest known form. RPBE's removal energies can be far below the others'. In one test each on Si, TiN and HfO₂, relaxing the slabs in RPBE at its own volume raised them by 1, 5 and 19% (up to 0.65 eV), which closed under a fifth of that difference. A second search, twice as hard and from another seed, ended over 0.05 eV a cell above or below the first in 3 of 78 plain overlayers, and in 33 of 76 rebuilt layers. Those 33 differed by a median 3% of the mean reaction energy (0.04 eV), and four by over 10%. On the same structures and one k-point, VASP differed from our DFT code by a mean 0.7% in both 173 reaction energies (0.01 eV) and 100 removal energies (0.03 eV). Lower structures can still have been missed. A rebuilt layer's shift of levels depends on the structure that its search ended in, which all the methods share. In 76 such layers a second search moved it by a mean 22% (0.24 eV) in r²SCAN+rVV10, and by up to 2 eV, with a change of sign. It moved 78 plain overlayers' shifts by a mean 4%, and seven of those by 0.05 to 0.5 eV.", "lowest_structure_in_r²SCAN+rVV10": "Back bonds broken in the cell: 18. Added atoms that lie beneath a neighbour: 3. Atoms other than H, N, O, S and halogens that lie over 1.2 Å from the starting places that they best match: 3 Al (up to 1.7 Å; 3 lifted by over 1.5 Å, and at most 1.7).", "reaction_energies_eV (negative is downhill)": [{"reaction": "1/2 N₂(g) → N(surface)", "mean_from_the_starting_surface": {"r²SCAN+rVV10": -2.22, "RPBE": -1.44, "rev-vdW-DF2": -2.05}, "methods_on_its_sign": "they agree", "mean_from_9_to_12_in_the_cell": {"r²SCAN+rVV10": -2.76, "RPBE": -1.88, "rev-vdW-DF2": -2.55}}, {"reaction": "N(g) → N(surface)", "mean_from_the_starting_surface": {"r²SCAN+rVV10": -7.02, "RPBE": -6.5, "rev-vdW-DF2": -7.2}, "methods_on_its_sign": "they agree"}, {"reaction": "NH₃(g) → N(surface) + 3/2 H₂(g)", "mean_from_the_starting_surface": {"r²SCAN+rVV10": -1.23, "RPBE": -0.64, "rev-vdW-DF2": -1.2}, "methods_on_its_sign": "they agree"}], "taking_off_an_atom": {"about": "The energy to take one atom of the surface into the gas, alone or with ligands from within 5 Å. PET-MAD-S ranked up to 12 unlike atoms that have enough within that reach, mostly with only their own and the nearest others, and DFT relaxed what the easiest of those left behind. That had no further search, so each value is an upper bound on its reaction's energy in this cell. A lone atom was taken from a modified site. Bonds and moves are net changes, since a like atom can drop into the hole. Only these products were tried.", "from_this_surface": [{"leaves_as": "Al(g)", "its_unpaired_electrons_in_r²SCAN+rVV10": 1, "energy_eV": {"r²SCAN+rVV10": 4.83, "RPBE": 4.09, "rev-vdW-DF2": 4.33}, "methods_on_the_sign": "they agree", "bonds_cut": {"Al–Al": 10, "Al–N": 1}, "atoms_tried": 3, "largest_move_of_the_rest_Å": 0.31}], "from_the_starting_surface": [{"leaves_as": "Al(g)", "its_unpaired_electrons_in_r²SCAN+rVV10": 1, "energy_eV": {"r²SCAN+rVV10": 4.39, "RPBE": 3.73, "rev-vdW-DF2": 3.83}, "methods_on_the_sign": "they agree", "bonds_cut": {"Al–Al": 9}, "atoms_tried": 1, "largest_move_of_the_rest_Å": 0.04}]}, "the_modified_layer": {"about": "All in r²SCAN+rVV10, as means over each group. For the surface's own atoms, two numbers are the values before and after the modification. Bonds are judged by distance. A back bond joins two of the starting surface's atoms, other than H and terminal groups, and counts as broken once it's 25% longer or another atom has gone into it. ICOHP (more negative for a stronger covalent bond, and not a bond energy) and the bond order ICOBI come from our DFT code's own, still provisional projection, and compare only between bonds of the same elements. Bader's charges are left out where their basins are in doubt. Löwdin's depend on the projection, and show only trends.", "added_atoms": [{"atoms": "7 N, bonded to 3 Al", "height_over_those_Å": 0.45, "Bader_charge_e": -2.46, "Löwdin_charge_e": -1.05, "N–Al": {"length_Å": 1.785, "ICOHP_eV": -6.81, "ICOBI": 0.81}}, {"atoms": "3 N, bonded to 4 Al, with at least one of those over 0.6 Å above it", "height_over_those_Å": 0.14, "Bader_charge_e": -2.56, "Löwdin_charge_e": -1.04, "N–Al": {"length_Å": 1.869, "range_Å": [1.83, 1.99], "ICOHP_eV": -5.43, "ICOBI": 0.59}}, {"atoms": "2 N, bonded to 4 Al", "height_over_those_Å": 0.17, "Bader_charge_e": -2.56, "Löwdin_charge_e": -1.06, "N–Al": {"length_Å": 1.832, "range_Å": [1.8, 1.91], "ICOHP_eV": -5.66, "ICOBI": 0.58}}], "lowest_and_highest_added_atom_over_the_starting_top_Å": [-0.4, 2.1], "mean_distance_to_the_nearest_like_added_atom_Å": {"N": 2.95}, "the_surface's_atoms": [{"atoms": "5 Al, bonded to 1 N of the added atoms", "rise_Å": 0.15, "Bader_charge_e": [null, 0.69], "change_of_Löwdin_charge_e": 0.25, "back_bonds_an_atom": {"before": 12.0, "kept": 11.4, "broken": 0.6}, "kept_back_bonds": {"to": "Al", "length_Å": [2.833, 2.879], "ICOHP_eV": [-1.66, -1.48], "ICOBI": [0.231, 0.197]}}, {"atoms": "9 Al, bonded to 3 N of the added atoms", "rise_Å": 0.33, "Bader_charge_e": [0.01, 2.4], "change_of_Löwdin_charge_e": 1.0, "back_bonds_an_atom": {"before": 9.0, "kept": 8.0, "broken": 1.0}, "kept_back_bonds": {"to": "Al", "length_Å": [2.83, 2.944], "ICOHP_eV": [-2.03, -0.77], "ICOBI": [0.314, 0.069]}}, {"atoms": "3 lifted Al, bonded to 3 N of the added atoms", "rise_Å": 1.74, "Bader_charge_e": [0.01, 2.47], "change_of_Löwdin_charge_e": 1.15, "back_bonds_an_atom": {"before": 9.0, "kept": 6.0, "broken": 3.0}, "kept_back_bonds": {"to": "Al", "length_Å": [2.82, 3.042], "ICOHP_eV": [-2.22, -0.5], "ICOBI": [0.341, 0.038]}}], "broken_back_bonds_in_the_cell": 18}, "levels_eV": {"work_function_before_and_after": {"r²SCAN+rVV10": [4.19, 3.77], "RPBE": [4.02, 3.6], "rev-vdW-DF2": [4.24, 3.96]}, "its_change": {"r²SCAN+rVV10": -0.42, "RPBE": -0.42, "rev-vdW-DF2": -0.28}}, "other_structures": {"others_that_r²SCAN+rVV10_relaxed_to_within_0.01_to_0.2_eV_a_cell": 1}, "structure": {"about": "Relaxed in r²SCAN+rVV10, in Cartesian Å, and without its 36 deepest atoms.", "cell": [[9.77, 0.0, 0.0], [-4.885, 8.461, 0.0], [0.0, 0.0, 29.0]], "added": ["N -1.63 8.45 13.40", "N 1.00 6.90 12.67", "N 0.59 1.50 12.67", "N 5.89 1.54 12.67", "N 3.27 3.05 12.67", "N 5.48 6.94 12.67", "N -1.61 5.40 12.67", "N 0.83 4.18 11.15", "N 3.20 8.45 11.15", "N 5.72 4.26 11.15", "N 8.14 2.81 10.89", "N 3.25 5.63 10.89"], "others": ["Al -0.75 6.92 13.03", "Al 4.13 1.52 13.03", "Al -3.40 8.45 13.03", "Al 1.76 8.45 12.29", "Al 1.55 2.93 12.28", "Al 6.44 5.51 12.28", "Al -0.97 4.44 11.30", "Al 1.51 5.87 11.30", "Al -0.56 1.42 11.30", "Al 4.33 7.02 11.30", "Al 3.92 4.00 11.30", "Al 6.39 2.57 11.30", "Al 3.15 8.45 9.17", "Al 0.86 4.13 9.17", "Al 5.75 4.31 9.16", "Al 8.14 2.81 8.98", "Al 3.25 5.63 8.98", "Al 0.84 1.35 8.86", "Al 0.75 7.04 8.86", "Al 5.64 1.40 8.86", "Al 3.28 2.76 8.86", "Al -4.04 7.09 8.86", "Al -1.61 5.68 8.86", "Al -1.63 8.45 8.82"]}, "run_times": ["r²SCAN+rVV10 relaxation of the starting surface in our DFT code, with other functionals' single points (60 atoms): 284 s on 16 vCPUs (AMD EPYC).", "r²SCAN+rVV10 relaxations of a gas in our DFT code, with other functionals' single points, 5 runs (1 to 4 atoms): 29 to 1,029 s each on 8 vCPUs (AMD EPYC, Intel Xeon).", "relaxations with the treatment undone, on the learned potential PET-MAD-S (1.6): 17 s on 32 vCPUs (Intel Xeon).", "r²SCAN+rVV10 relaxations of the surfaces that products leave behind, in our DFT code, with other functionals' single points, 2 runs (59 to 71 atoms): 225 to 485 s each on 32 vCPUs (Intel Xeon).", "basin hopping on the learned potentials PET-MAD-XS and PET-MAD-S (1.6), 2 runs (72 atoms): 1,181 to 1,639 s each on 16 vCPUs (AMD EPYC).", "random changes to structures, with no calculation: 6 s on 4 vCPUs (AMD EPYC).", "relaxations with a learned potential, and not DFT, 2 runs (72 atoms): 1 to 34 s each on one shared H100.", "r²SCAN+rVV10 relaxations of a coverage's candidates in our DFT code, with other functionals' single points (72 atoms): 559 s on 32 vCPUs (AMD EPYC)."]}